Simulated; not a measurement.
{"formula": "Rb2CdCl4", "space_group": "I4/mmm", "property": "point defect", "of": {"defect": "Cl vacancy", "site": ["Cl", "4e", 0, 0, 0.1613]}, "method": {"name": "HSE06 supercell at one k-point, with the atoms held where r²SCAN+rVV10 left them after a search in PBEsol, and corrected for its size", "program": "VASP 6.6.1, with our DFT code for the band gap and the permittivities, and pydefect 0.10.1 for the correction", "known_error": "Seven anion vacancies' levels were 0.5 eV from measured ones on average."}, "notes": ["Charges from +1 to −1 were calculated, in a supercell of 56 atoms whose images lie 10.3 Å apart. There, at one mean-value k-point, away from Γ, VASP relaxed seven defect structures with PBEsol, and then, with r²SCAN+rVV10, the best at each charge that the defect held. A relaxation stops, often at its first step in the second functional, once it is predicted to gain under 4 meV more in the first or 8 meV in the second, and that gain is counted. One that runs out of steps may have up to 50 meV left. The size correction (after Kumagai and Oba) uses a static permittivity of 5.1 to 11.2 by axis. Of two sites it is on the one that is lowest at a charge of +1, by 0.15 eV in PBEsol. Its other charges were started only there, and on another site its levels may differ.", "The remaining notes are on the crystal's structure and ground state.", "The gap of a halide in r²SCAN+rVV10 is typically 25 to 35% too narrow, by our tests."], "caution": "Some of these results are doubtful; see the notes after them.", "structure": {"cell": {"a": 5.17, "c": 16.116}, "sites": [["Rb", "4e", 0, 0, 0.3605], ["Cd", "2a", 0, 0, 0], ["Cl", "4c", 0, 0.5, 0], ["Cl", "4e", 0, 0, 0.1613]], "relaxed_in": "r²SCAN+rVV10", "starting_structure": "a calculated one from the Materials Project"}, "values": {"host_band_gap_eV": 4.58, "stable_charges": null, "transition_levels": [{"charges": "+1/-1", "above_valence_band_eV": null, "below_conduction_band_eV": null}]}, "ground_state": {"method": "r²SCAN+rVV10", "program": "our DFT code", "energy_above_hull_meV_per_atom": 16, "magnetic_order": "none"}, "notes_on_the_results": {"notes": ["VASP then ran HSE06 on three of the defect's structures and on the perfect cell, with the atoms held. Those are the states that were stable in r²SCAN or might become so, and the hybrid hasn't tested any other charge. The valence-band top is the perfect cell's highest level, moved by r²SCAN's step from its k-point to the true top, and the gap of 4.6 eV is HSE06's by our DFT code.", "As the Fermi level rises through the gap, the defect's charge seems to go from +1 to −1. (+1/−1) isn't settled: at a charge of 0, the study in r²SCAN, with self-interaction taken out, traps its electron, and the hybrid binds it less than that study does, and by under 0.6 eV if at all, on a structure from that study. Whatever that state's energy, the charges +1 and −1 cross 3.71 eV above the valence-band top and 0.87 eV below the conduction-band bottom, so the donor level is at least that deep. The charge of −1 may not be stable at all, since the state at a charge of 0 may lie lower.", "Counting from the valence-band top, the study from r²SCAN+rVV10's energies, in the same gap, has (+1/0) at 3.58 eV; (0/−1) at 3.69 eV. That study's energy at a charge of 0 isn't plain r²SCAN's, whose self-interaction tends to spread a carrier. The trapped electron's energy is taken from its orbital, as calculated in the same structure without that carrier. Not all of that study's levels are settled.", "At a charge of +1, its nearest Cd (at first 2.60 Å away) moves about 0.35 Å outwards. At a charge of −1, one Cd atom nearby moves 2.0 Å, into the empty site, and then has 4 Cl at 3.11 to 3.23 Å and 2 Rb at 3.73 to 3.77 Å.", "With self-interaction taken out, the study in r²SCAN traps an electron 1.00 eV from the conduction-band bottom, at a charge of 0. Methods can differ by half an eV or more on such a carrier, even on one structure.", "These further numbers aren't settled. A state at a charge of 0 isn't counted, since a carrier is bound less than in r²SCAN with its self-interaction taken out. If it is counted, then by HSE06's own states, at +1, 0 and −1, the metastable (+1/0) lies 0.26 eV below the conduction-band bottom.", "At a charge of −1 it has in effect become Cd on Cl's site beside a vacancy of Cd. No barrier to that change was calculated, so a plain vacancy may persist, with other levels. Only the nearest neighbours are listed, so longer bonds may be left out.", "HSE06 often makes so wide a gap too narrow, by a few tenths of an eV or, in the widest, by over 2 eV, so levels may lie further from one edge or both than is given, and one just inside the true gap may be missed.", "The remaining notes are on the crystal's structure and ground state.", "Learned potentials relaxed some other structures of this formula and put them higher, and DFT didn't calculate them, so one may still be lower."]}, "run_times": {"this_property": ["Our DFT code, r²SCAN single point, 2 runs (7 atoms): 6 s (75 k-points) and 11 s (200 k-points) on 4 vCPUs (AMD EPYC).", "Our DFT code, r²SCAN single point with band energies, 2 runs (7 atoms, 75 k-points): 8 s (bands at 14 k-points) and 11 s (bands at 50 k-points) on 4 vCPUs (AMD EPYC).", "Our DFT code, HSE06 single point with band energies (7 atoms, 32 k-points, bands at 2 k-points): 21 s on 16 vCPUs (AMD EPYC).", "Our DFT code, r²SCAN single point with band energies (7 atoms, 147 k-points, bands at 4 k-points): 11 s on 4 vCPUs (AMD EPYC).", "Our DFT code, r²SCAN DFPT Γ-point phonons, permittivity and Born charges with their ground state (7 atoms, 75 k-points, further k-points of its own for the field's response): 26 s on 16 vCPUs (AMD EPYC).", "pydefect, finite-size charge corrections, 11 runs: 2 to 4 s each on 4 vCPUs, summing to 31 s.", "Its runs, timed or not, include those on the perfect crystal, and the semilocal search for the defect's structures."]}}